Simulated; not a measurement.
{"formula": "Zr2Rh3Si4", "space_group": "Cmce", "property": "plasma frequency and Fermi velocity", "method": {"name": "r²SCAN", "program": "The DFT code and BoltzTraP2 26.3.1", "known_error": "In our tests on 28 metals, its plasma frequencies missed the measured ones by 13% in the median and were mostly too high, most of all in the magnets Fe and FeSn, at 1.7 and 2.6 times the measured."}, "notes": ["BoltzTraP2 interpolated the bands from 910 irreducible k-points. The sums over the Fermi surface are at 300 K, without spin–orbit coupling. The plasma frequency is Drude's, unscreened. All electrons are taken to have one mean free path λ, which isn't calculated. Correlations that make electrons heavier are left out."], "structure": {"cell": {"a": 5.448, "b": 14.267, "c": 6.937}, "sites": [["Zr", "8f", 0, 0.0998, 0.401], ["Rh", "4a", 0, 0, 0], ["Rh", "8e", 0.25, 0.2691, 0.25], ["Si", "8e", 0.25, 0.4373, 0.25], ["Si", "8f", 0, 0.178, 0.0249]], "relaxed_in": "r²SCAN", "starting_structure": "a calculated one from the Open Quantum Materials Database"}, "values": {"plasma_frequency_eV": 3.15, "rms_fermi_velocity_1e5_m_per_s": 4.22, "resistivity_times_mean_free_path_1e-16_ohm_m2": 23.5, "lowest_plasma_frequency_eV": 2.59, "highest_plasma_frequency_eV": 3.83, "resistivity_times_mean_free_path_along_best_axis_1e-16_ohm_m2": 17.7, "resistivity_times_mean_free_path_along_worst_axis_1e-16_ohm_m2": 28.4}, "ground_state": {"method": "r²SCAN", "program": "dft", "energy_above_hull_meV_per_atom": 0, "magnetic_order": "none"}, "notes_on_the_results": {"notes": ["The plasma frequency is 3.83 eV along c, 2.90 along b and 2.59 along a, with a root mean square of 3.15. On their own k-mesh, these sums have 0.32 states per eV and atom at the Fermi level.", "The resistivity times λ is 17.7 × 10⁻¹⁶ Ω m² along c, 27.8 along b and 28.4 along a, with a harmonic mean of 23.5."]}, "run_times": {"this_property": ["r²SCAN single point with band energies, 7 runs (18 atoms, 160 k-points): from 14 s (bands at 70 k-points) to 45 s (bands at 320 k-points) on 16 vCPUs (AMD EPYC), summing to 3.4 min.", "BoltzTraP2, band interpolation and Boltzmann transport, 4 runs (18 atoms, 6 bands): from 3 s (70 irreducible k-points) to 6 s (910 irreducible k-points) on 4 vCPUs (Intel Xeon), summing to 16 s.", "Together these used 55 vCPU-minutes."]}}